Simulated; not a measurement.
{"formula": "La9In4", "space_group": "I4/m", "property": "Bader charges", "method": {"name": "r²SCAN, with Bader's analysis of the density", "program": "our DFT code", "known_error": "In our tests on over 100 crystals, our DFT code's and VASP's mean charges of an element differed by 0.01 e in the median, and by about 0.3 e at most, in perchlorates, where our DFT code's match a calculation with all the electrons."}, "notes": ["Sites are numbered by element in the order of the structure's list, and are given only where an element's atoms differ by 0.05 e or more.", "A Bader charge is not an oxidation state: in a salt it's usually smaller, and in an alloy it also counts how the atoms share the space.", "Our own script averages the atoms' charges, and gives any maximum of the density on a bond between two like atoms of a non-metal or metalloid to those atoms.", "Electrons between the atoms, as in an electride, count as an atom's unless the density has a maximum there."], "caution": "The crystal's structure or ground state is in some doubt; see the notes after the results.", "values": {"mean_charges_e": {"La": 0.79, "In": -1.76}, "charges_of_unlike_sites_e": {"La1": 0.72, "La2": 0.72, "La3": 0.86}, "mean_basin_volumes_Å3": {"La": 31.2, "In": 40.4}}, "structure": {"cell": {"a": 12.93, "c": 5.291}, "sites": [["La", "2a", 0, 0, 0], ["La", "8h", 0.0945, 0.3746, 0], ["La", "8h", 0.3053, 0.5976, 0], ["In", "8h", 0.1119, 0.7712, 0]], "relaxed_in": "r²SCAN", "starting_structure": "a calculated one, made by putting other elements into a structure from the Materials Project or the Crystallography Open Database and relaxing it with the learned potential PET-OMat"}, "ground_state": {"method": "r²SCAN", "program": "our DFT code", "energy_above_hull_meV_per_atom": 23, "magnetic_order": "ferromagnetic", "kind_of_order_is_decided_in_this_method": false}, "notes_on_the_results": {"notes": ["The remaining notes are on the crystal's structure and ground state.", "The magnetic order is undecided, since a rougher run with opposed spins, which are slight within the atomic spheres, ended near or below parallel spins and wasn't followed up. DFT often gives a metal weak moments that the real one lacks, so this one's may not be real."]}, "run_times": {"this_property": ["Our DFT code, r²SCAN single point with Bader charges (13 atoms, 192 k-points, spin-polarised): 69 s on 16 vCPUs (AMD EPYC)."]}}